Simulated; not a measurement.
{"series": "HfF2* + H* → HfF* + HF*, on the clean faces of conductors", "what_changes": "the face", "about": "These values are gathered from the members' own records, and the series may have further members that aren't given here. A pair of members is compared in the methods that have both. The methods disagree on it if two put it in opposite orders, each by more than any stated margin, and it's otherwise too close to tell if one is within that margin. Signs are counted likewise. A percentage is null where the mean size is within the margin. Agreement between methods doesn't show that they're right.", "quantities": [{"quantity": "the barrier, as the rise from the reactants to the highest of them, the top and the products, in eV", "methods_and_checks": ["Plane-wave PAW DFT. rev-vdW-DF2 made the structures and vibrations, from starts that learned potentials proposed, and r²SCAN+rVV10, optB88-vdW and RPBE are single points on those structures. optB88-vdW is close kin to rev-vdW-DF2, so their agreement shows little, and RPBE has no dispersion, so it binds large fragments too weakly. A star marks what is adsorbed. Each fragment is alone in its cell on a clean face, where a film that grows is crowded and rough. Energies are electronic, with no zero-point energy unless they say so. Against 15 barriers of small molecules on Ru, Rh, Ir and NiAl, derived from measurements (three are those of functionals that match molecular beams, one of them RPBE), the mean absolute error was 0.41 eV (46% of the mean size) in rev-vdW-DF2, 0.50 (55%) in r²SCAN+rVV10, 0.35 (39%) in optB88-vdW and 0.16 (18%) in RPBE. On average rev-vdW-DF2 put the 7 from the gas 0.56 eV (77%) too low, the 5 splittings on the surface 0.29 eV (31%) too low and the 3 recombinations 0.28 eV (22%) too high. In rev-vdW-DF2, 29 differences between them of over 0.2 eV (0.87 on average) were 58% off, and 86% had the right sign. So rev-vdW-DF2 missed our pass mark (0.2 eV and 25%, with differences under 50% off and 85% right in sign). RPBE met it. Trends between faces are barely tested. No measured case had a halogen, a precursor or a large ligand, or was on Mo or a silicide. In all 26 whole reactions that were checked against tabulated enthalpies (of metal halides, carbonyls and RuO₄), all four methods put the way from the gaseous precursor to the film too far uphill, by a mean 1.6 to 1.9 eV a molecule (47% to 57% of the mean size). Their spread doesn't show this error, and how it's shared among the steps is unknown."], "members": [{"member": "HfN(100)", "note": "On the lowest proposed path DFT couldn't converge this step's saddle, so the barrier is only an estimate, which may be too high or too low. No minimum was found for HF on this face, so the barrier leaves out the products. With HF as a gas they lie 3.83 eV above the reactants in rev-vdW-DF2, and 0.73 eV above this top, so freeing it takes at least that much more. ", "rev-vdW-DF2": 3.1, "r²SCAN+rVV10": 3.37, "optB88-vdW": 3.22, "RPBE": 3.08}, {"member": "HfSi(210)", "rev-vdW-DF2": 2.6, "r²SCAN+rVV10": 2.82, "optB88-vdW": 2.67, "RPBE": 2.26}], "agreement": {"margin": 0.05, "all methods but RPBE": {"on_each_member's_sign": {"agree": 2, "disagree": 0}, "on_each_pair's_order": {"agree": 1, "disagree": 0}}, "all methods": {"on_each_member's_sign": {"agree": 2, "disagree": 0}, "on_each_pair's_order": {"agree": 1, "disagree": 0}}, "r²SCAN+rVV10 against rev-vdW-DF2": {"on_each_member's_sign": {"agree": 2, "disagree": 0}, "on_each_pair's_order": {"agree": 1, "disagree": 0}, "mean_difference": 0.245, "mean_absolute_difference_as_percent_of_the_mean_size": 8.6, "mean_absolute_difference_in_changes_between_members_as_percent_of_their_mean_size": 10.0}, "optB88-vdW against rev-vdW-DF2": {"on_each_member's_sign": {"agree": 2, "disagree": 0}, "on_each_pair's_order": {"agree": 1, "disagree": 0}, "mean_difference": 0.095, "mean_absolute_difference_as_percent_of_the_mean_size": 3.3, "mean_absolute_difference_in_changes_between_members_as_percent_of_their_mean_size": 10.0}, "RPBE against rev-vdW-DF2": {"on_each_member's_sign": {"agree": 2, "disagree": 0}, "on_each_pair's_order": {"agree": 1, "disagree": 0}, "mean_difference": -0.18, "mean_absolute_difference_as_percent_of_the_mean_size": 6.3, "mean_absolute_difference_in_changes_between_members_as_percent_of_their_mean_size": 64.0}}}]}